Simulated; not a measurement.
{"formula": "Zr5Ni2Pt", "space_group": "I4/mcm", "property": "Bader charges", "method": {"name": "r²SCAN, with Bader's analysis of the density", "program": "our DFT code", "known_error": "In our tests on over 100 crystals, our DFT code's and VASP's mean charges of an element differed by 0.01 e in the median, and by about 0.3 e at most, in perchlorates, where our DFT code's match a calculation with all the electrons."}, "notes": ["Sites are numbered by element in the order of the structure's list, and are given only where an element's atoms differ by 0.05 e or more.", "A Bader charge is not an oxidation state: in a salt it's usually smaller, and in an alloy it also counts how the atoms share the space.", "Our own script averages the atoms' charges, and gives any maximum of the density on a bond between two like atoms of a non-metal or metalloid to those atoms.", "Electrons between the atoms, as in an electride, count as an atom's unless the density has a maximum there.", "The values leave out spin–orbit coupling."], "structure": {"cell": {"a": 6.637, "c": 13.616}, "sites": [["Zr", "4c", 0, 0, 0], ["Zr", "16l", 0.1652, 0.6652, 0.1484], ["Ni", "8h", 0.3706, 0.8706, 0], ["Pt", "4a", 0, 0, 0.25]], "relaxed_in": "r²SCAN", "starting_structure": "a calculated one from the Alexandria database"}, "values": {"mean_charges_e": {"Zr": 1.22, "Ni": -1.65, "Pt": -2.78}, "charges_of_unlike_sites_e": {"Zr1": 1.13, "Zr2": 1.24}, "mean_basin_volumes_Å3": {"Zr": 16.3, "Ni": 19.4, "Pt": 29.8}}, "ground_state": {"method": "r²SCAN", "program": "our DFT code", "energy_above_hull_meV_per_atom": 44, "magnetic_order": "none"}, "run_times": {"this_property": ["Our DFT code, r²SCAN single point with Bader charges (16 atoms, 288 k-points): 60 s on 4 vCPUs (Intel Xeon)."]}}